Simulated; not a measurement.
{"series": "Guests between the atoms in BN (P6_3/mmc)", "what_changes": "the guest", "about": "These values are gathered from the members' own records, and the series may have further members that aren't given here. A pair of members is compared in the methods that have both. The methods disagree on it if two put it in opposite orders, each by more than any stated margin, and it's otherwise too close to tell if one is within that margin. Signs are counted likewise. A percentage is null where the mean size is within the margin. Agreement between methods doesn't show that they're right.", "quantities": [{"quantity": "the donor level, at which it stops being positive, in eV below the conduction-band bottom", "methods_and_checks": ["Each member is one guest atom in a supercell at one k-point, corrected for the cell's size, and usually by a larger cell in r²SCAN, which in narrow gaps has four. With VASP its structures were searched for in PBEsol and relaxed in r²SCAN, with rVV10 where that is named. The hybrids HSE06 and DD-RSH-CAM, in our DFT code, start mainly from those and from each other's, and r²SCAN's levels are set against HSE06's band edges, so the three aren't independent. Spin–orbit coupling is left out. Where an element has several sites, members may be on different ones. A value that isn't settled is left out, and the members' own records have further doubts. On 104 measured levels r²SCAN was 14% of the gap off on average, which passed our mark. It missed on 3d metals on a site and in Ge. On 105 measured levels HSE06 was 13% of the gap off on average, which passed our mark. It missed on 3d metals on a site, on interstitials and in Ge. On 98 measured levels DD-RSH-CAM was 16% of the gap off on average, which passed our mark. It missed on 3d metals on a site, on interstitials, in Ge, on single acceptors, on interstitial hydrogen and on 3d metals. The tests of the method as it's run here weren't blind: the calculation, and our rules for which values count, were refined after results on those cases had been seen, though nothing was fitted to them. In earlier blind tests against measurement, all three passed our mark on hydrogen and missed it on single donors, and r²SCAN passed it on 3d metals and missed it on single acceptors. A level in the gap is never negative, so the tally of signs says nothing here."], "members": [{"member": "H", "note": "It is (+1/−1) in each method.", "r²SCAN+rVV10": 2.49, "HSE06": 2.44, "DD-RSH-CAM": 2.9}, {"member": "Li", "note": "It isn't settled in r²SCAN+rVV10.", "HSE06": 0.29, "DD-RSH-CAM": 0.69}, {"member": "C", "r²SCAN+rVV10": 3.69, "HSE06": 3.77, "DD-RSH-CAM": 4.28}, {"member": "O", "note": "None is counted, though there may be one, in each method."}, {"member": "F", "note": "None is counted, though there may be one, in r²SCAN+rVV10 and HSE06.", "DD-RSH-CAM": 6.34}, {"member": "Na", "note": "It isn't settled in r²SCAN+rVV10.", "HSE06": 0.25, "DD-RSH-CAM": 0.65}, {"member": "Mg", "note": "None is counted, though there may be one, in r²SCAN+rVV10.", "HSE06": 1.11, "DD-RSH-CAM": 1.58}, {"member": "Al", "r²SCAN+rVV10": 1.52, "HSE06": 1.37, "DD-RSH-CAM": 1.84}, {"member": "Si", "r²SCAN+rVV10": 2.93, "HSE06": 2.84, "DD-RSH-CAM": 3.37}, {"member": "P", "r²SCAN+rVV10": 3.59, "HSE06": 3.67, "DD-RSH-CAM": 4.17}, {"member": "Cl", "r²SCAN+rVV10": 4.34, "HSE06": 4.23, "DD-RSH-CAM": 4.79}, {"member": "Ar", "note": "None was found in each method."}, {"member": "K", "note": "It isn't settled in r²SCAN+rVV10.", "HSE06": 0.44, "DD-RSH-CAM": 0.8}, {"member": "Ti", "r²SCAN+rVV10": 1.63, "HSE06": 1.56, "DD-RSH-CAM": 1.79}, {"member": "Cr", "r²SCAN+rVV10": 1.9, "HSE06": 1.64, "DD-RSH-CAM": 1.35}, {"member": "Mn", "r²SCAN+rVV10": 2.21, "HSE06": 1.93, "DD-RSH-CAM": 1.82}, {"member": "Fe", "r²SCAN+rVV10": 2.52, "HSE06": 2.14, "DD-RSH-CAM": 1.76}, {"member": "Co", "r²SCAN+rVV10": 1.54, "HSE06": 1.2, "DD-RSH-CAM": 0.89}, {"member": "Ni", "r²SCAN+rVV10": 3.07, "HSE06": 2.52, "DD-RSH-CAM": 1.46}, {"member": "Cu", "r²SCAN+rVV10": 1.38, "HSE06": 1.15, "DD-RSH-CAM": 1.37}, {"member": "Zn", "r²SCAN+rVV10": 2.76, "HSE06": 2.54, "DD-RSH-CAM": 2.85}, {"member": "As", "r²SCAN+rVV10": 3.28, "HSE06": 3.31, "DD-RSH-CAM": 3.84}, {"member": "Mo", "r²SCAN+rVV10": 2.8, "HSE06": 2.77, "DD-RSH-CAM": 3.22}, {"member": "Ru", "r²SCAN+rVV10": 2.82, "HSE06": 2.72, "DD-RSH-CAM": 3.29}, {"member": "Pd", "r²SCAN+rVV10": 3.98, "HSE06": 3.99, "DD-RSH-CAM": 4.32}, {"member": "Ag", "r²SCAN+rVV10": 1.5, "HSE06": 1.27, "DD-RSH-CAM": 1.58}, {"member": "Ta", "r²SCAN+rVV10": 2.51, "HSE06": 2.53, "DD-RSH-CAM": 2.95}, {"member": "W", "r²SCAN+rVV10": 2.8, "HSE06": 2.73, "DD-RSH-CAM": 3.19}, {"member": "Pt", "r²SCAN+rVV10": 4.23, "HSE06": 4.21, "DD-RSH-CAM": 4.63}, {"member": "Au", "r²SCAN+rVV10": 2.35, "HSE06": 2.12, "DD-RSH-CAM": 2.49}], "agreement": {"margin": 0.05, "all methods": {"on_each_member's_sign": {"agree": 27, "disagree": 0}, "on_each_pair's_order": {"agree": 305, "disagree": 24, "too_close_to_tell": 22}}, "HSE06 against DD-RSH-CAM": {"on_each_member's_sign": {"agree": 27, "disagree": 0}, "on_each_pair's_order": {"agree": 316, "disagree": 15, "too_close_to_tell": 20}, "mean_difference": -0.264, "mean_absolute_difference_as_percent_of_the_mean_size": 16.8, "mean_absolute_difference_in_changes_between_members_as_percent_of_their_mean_size": 23.6}, "r²SCAN+rVV10 against DD-RSH-CAM": {"on_each_member's_sign": {"agree": 23, "disagree": 0}, "on_each_pair's_order": {"agree": 214, "disagree": 21, "too_close_to_tell": 18}, "mean_difference": -0.1, "mean_absolute_difference_as_percent_of_the_mean_size": 16.0, "mean_absolute_difference_in_changes_between_members_as_percent_of_their_mean_size": 39.9}}}, {"quantity": "the acceptor level, at which it turns negative, in eV above the valence-band top", "methods_and_checks": ["Each member is one guest atom in a supercell at one k-point, corrected for the cell's size, and usually by a larger cell in r²SCAN, which in narrow gaps has four. With VASP its structures were searched for in PBEsol and relaxed in r²SCAN, with rVV10 where that is named. The hybrids HSE06 and DD-RSH-CAM, in our DFT code, start mainly from those and from each other's, and r²SCAN's levels are set against HSE06's band edges, so the three aren't independent. Spin–orbit coupling is left out. Where an element has several sites, members may be on different ones. A value that isn't settled is left out, and the members' own records have further doubts. On 104 measured levels r²SCAN was 14% of the gap off on average, which passed our mark. It missed on 3d metals on a site and in Ge. On 105 measured levels HSE06 was 13% of the gap off on average, which passed our mark. It missed on 3d metals on a site, on interstitials and in Ge. On 98 measured levels DD-RSH-CAM was 16% of the gap off on average, which passed our mark. It missed on 3d metals on a site, on interstitials, in Ge, on single acceptors, on interstitial hydrogen and on 3d metals. The tests of the method as it's run here weren't blind: the calculation, and our rules for which values count, were refined after results on those cases had been seen, though nothing was fitted to them. In earlier blind tests against measurement, all three passed our mark on hydrogen and missed it on single donors, and r²SCAN passed it on 3d metals and missed it on single acceptors. A level in the gap is never negative, so the tally of signs says nothing here."], "members": [{"member": "H", "note": "It is (+1/−1) in each method.", "r²SCAN+rVV10": 3.02, "HSE06": 3.08, "DD-RSH-CAM": 3.83}, {"member": "Li", "note": "None is counted, though there may be one, in each method."}, {"member": "C", "r²SCAN+rVV10": 2.18, "HSE06": 2.22, "DD-RSH-CAM": 2.9}, {"member": "O", "r²SCAN+rVV10": 2.37, "HSE06": 2.59, "DD-RSH-CAM": 3.32}, {"member": "F", "note": "It rests on a trapped carrier's orbital in r²SCAN+rVV10.", "r²SCAN+rVV10": 1.42, "HSE06": 0.86, "DD-RSH-CAM": 1.55}, {"member": "Na", "note": "None is counted, though there may be one, in each method."}, {"member": "Mg", "note": "None is counted, though there may be one, in each method."}, {"member": "Al", "r²SCAN+rVV10": 4.57, "HSE06": 4.48, "DD-RSH-CAM": 5.25}, {"member": "Si", "r²SCAN+rVV10": 4.0, "HSE06": 3.96, "DD-RSH-CAM": 4.73}, {"member": "P", "r²SCAN+rVV10": 2.9, "HSE06": 2.79, "DD-RSH-CAM": 3.54}, {"member": "Cl", "r²SCAN+rVV10": 1.93, "HSE06": 1.82, "DD-RSH-CAM": 2.51}, {"member": "Ar", "note": "None was found in each method."}, {"member": "K", "note": "None is counted, though there may be one, in each method."}, {"member": "Ti", "r²SCAN+rVV10": 4.73, "HSE06": 4.8, "DD-RSH-CAM": 5.75}, {"member": "Cr", "r²SCAN+rVV10": 5.26, "HSE06": 5.39, "DD-RSH-CAM": 6.2}, {"member": "Mn", "r²SCAN+rVV10": 5.15, "HSE06": 5.46, "DD-RSH-CAM": 6.35}, {"member": "Fe", "note": "None was found in HSE06.", "r²SCAN+rVV10": 5.51, "DD-RSH-CAM": 6.51}, {"member": "Co", "r²SCAN+rVV10": 4.31, "HSE06": 4.82, "DD-RSH-CAM": 6.42}, {"member": "Ni", "note": "It is (0/−2) in each method.", "r²SCAN+rVV10": 5.22, "HSE06": 5.31, "DD-RSH-CAM": 6.24}, {"member": "Cu", "r²SCAN+rVV10": 4.51, "HSE06": 4.55, "DD-RSH-CAM": 5.59}, {"member": "Zn", "r²SCAN+rVV10": 5.1, "HSE06": 5.17, "DD-RSH-CAM": 6.05}, {"member": "As", "r²SCAN+rVV10": 3.25, "HSE06": 3.19, "DD-RSH-CAM": 3.93}, {"member": "Mo", "note": "It is (0/−2) in each method.", "r²SCAN+rVV10": 5.38, "HSE06": 5.49, "DD-RSH-CAM": 6.41}, {"member": "Ru", "r²SCAN+rVV10": 4.62, "HSE06": 4.73, "DD-RSH-CAM": 5.88}, {"member": "Pd", "note": "It is (0/−2) in each method.", "r²SCAN+rVV10": 5.03, "HSE06": 5.1, "DD-RSH-CAM": 6.02}, {"member": "Ag", "r²SCAN+rVV10": 4.36, "HSE06": 4.33, "DD-RSH-CAM": 5.31}, {"member": "Ta", "r²SCAN+rVV10": 4.55, "HSE06": 4.66, "DD-RSH-CAM": 5.46}, {"member": "W", "note": "None was found in r²SCAN+rVV10 and HSE06.", "DD-RSH-CAM": 6.61}, {"member": "Pt", "note": "It is (0/−2) in each method.", "r²SCAN+rVV10": 4.39, "HSE06": 4.47, "DD-RSH-CAM": 5.36}, {"member": "Au", "r²SCAN+rVV10": 3.48, "HSE06": 3.64, "DD-RSH-CAM": 4.55}], "agreement": {"margin": 0.05, "all methods": {"on_each_member's_sign": {"agree": 24, "disagree": 0}, "on_each_pair's_order": {"agree": 249, "disagree": 18, "too_close_to_tell": 9}}, "r²SCAN+rVV10 against DD-RSH-CAM": {"on_each_member's_sign": {"agree": 24, "disagree": 0}, "on_each_pair's_order": {"agree": 250, "disagree": 17, "too_close_to_tell": 9}, "mean_difference": -0.934, "mean_absolute_difference_as_percent_of_the_mean_size": 18.7, "mean_absolute_difference_in_changes_between_members_as_percent_of_their_mean_size": 21.5}, "HSE06 against DD-RSH-CAM": {"on_each_member's_sign": {"agree": 23, "disagree": 0}, "on_each_pair's_order": {"agree": 238, "disagree": 8, "too_close_to_tell": 7}, "mean_difference": -0.88, "mean_absolute_difference_as_percent_of_the_mean_size": 17.9, "mean_absolute_difference_in_changes_between_members_as_percent_of_their_mean_size": 12.4}}}, {"quantity": "formation energy from the elements at 0 K, with the Fermi level in mid-gap, in eV", "methods_and_checks": ["The guest comes from its element at 0 K, and any atom that it replaces returns to its own, so no compound limits their chemical potentials. The Fermi level is in the middle of HSE06's gap, and each method has its own lowest charge there. The elements have r²SCAN's structures and magnetic orders in each method, but for weak moments and moves worth under 0.05 eV, and any change that r²SCAN found in a larger supercell is added in each. Unless it's noted otherwise, the r²SCAN and rev-vdW-DF2 values are VASP's, shifted by our DFT code's difference from it on single points in r²SCAN. The HSE06 value comes from the same code and supercells as its levels, with no dispersion forces. The rev-vdW-DF2 value comes from single points in VASP on r²SCAN's structures and spins, at each charge within 0.5 eV of the lowest in r²SCAN. HSE06's and rev-vdW-DF2's formation energies haven't been checked against measurements."], "members": [{"member": "H", "r²SCAN+rVV10": 1.86, "HSE06": 1.87, "rev-vdW-DF2": 1.94}, {"member": "Li", "r²SCAN+rVV10": -0.07, "HSE06": 0.06, "rev-vdW-DF2": 0.01}, {"member": "C", "r²SCAN+rVV10": 6.67, "HSE06": 6.84, "rev-vdW-DF2": 6.53}, {"member": "O", "note": "The charge in mid-gap is −1 in r²SCAN+rVV10, −2 in HSE06, −2 in rev-vdW-DF2.", "r²SCAN+rVV10": 1.25, "HSE06": 1.63, "rev-vdW-DF2": 0.9}, {"member": "F", "r²SCAN+rVV10": -1.62, "HSE06": -1.26, "rev-vdW-DF2": -1.62}, {"member": "Na", "r²SCAN+rVV10": 0.77, "HSE06": 1.14, "rev-vdW-DF2": 0.97}, {"member": "Mg", "r²SCAN+rVV10": 2.73, "HSE06": 3.02, "rev-vdW-DF2": 2.89}, {"member": "Al", "r²SCAN+rVV10": 5.08, "HSE06": 5.27, "rev-vdW-DF2": 4.43}, {"member": "Si", "r²SCAN+rVV10": 6.49, "HSE06": 6.89, "rev-vdW-DF2": 6.08}, {"member": "P", "r²SCAN+rVV10": 5.53, "HSE06": 5.86, "rev-vdW-DF2": 5.25}, {"member": "Cl", "r²SCAN+rVV10": 2.31, "HSE06": 2.99, "rev-vdW-DF2": 2.08}, {"member": "Ar", "r²SCAN+rVV10": 3.83, "HSE06": 4.51, "rev-vdW-DF2": 3.58}, {"member": "K", "r²SCAN+rVV10": 1.83, "HSE06": 2.49, "rev-vdW-DF2": 1.78}, {"member": "Ti", "note": "HSE06's value rests on elemental Ti, and a hybrid is poorly suited to a metal with partly filled d bands.", "r²SCAN+rVV10": 2.42, "HSE06": 2.33, "rev-vdW-DF2": 2.72}, {"member": "Cr", "note": "HSE06's value rests on elemental Cr, and a hybrid is poorly suited to a magnetic metal.", "r²SCAN+rVV10": 3.59, "HSE06": 3.31, "rev-vdW-DF2": 4.11}, {"member": "Mn", "note": "HSE06's value rests on elemental Mn, and a hybrid is poorly suited to a magnetic metal.", "r²SCAN+rVV10": 3.38, "HSE06": 3.06, "rev-vdW-DF2": 3.8}, {"member": "Fe", "note": "The charge in mid-gap is +1 in r²SCAN+rVV10, +1 in HSE06, 0 in rev-vdW-DF2. HSE06's value rests on elemental Fe, and a hybrid is poorly suited to a magnetic metal.", "r²SCAN+rVV10": 3.62, "HSE06": 3.09, "rev-vdW-DF2": 3.68}, {"member": "Co", "note": "HSE06's value rests on elemental Co, and a hybrid is poorly suited to a magnetic metal.", "r²SCAN+rVV10": 2.88, "HSE06": 2.2, "rev-vdW-DF2": 3.39}, {"member": "Ni", "note": "The charge in mid-gap is 0 in r²SCAN+rVV10, +1 in HSE06, 0 in rev-vdW-DF2. HSE06's value rests on elemental Ni, and a hybrid is poorly suited to a magnetic metal.", "r²SCAN+rVV10": 3.21, "HSE06": 2.77, "rev-vdW-DF2": 2.96}, {"member": "Cu", "r²SCAN+rVV10": 3.23, "HSE06": 3.12, "rev-vdW-DF2": 3.23}, {"member": "Zn", "note": "The charge in mid-gap is 0 in r²SCAN+rVV10, +1 in HSE06, 0 in rev-vdW-DF2.", "r²SCAN+rVV10": 4.7, "HSE06": 4.88, "rev-vdW-DF2": 4.14}, {"member": "As", "r²SCAN+rVV10": 5.8, "HSE06": 6.22, "rev-vdW-DF2": 5.47}, {"member": "Mo", "note": "HSE06's value rests on elemental Mo, and a hybrid is poorly suited to a metal with partly filled d bands.", "r²SCAN+rVV10": 5.01, "HSE06": 4.85, "rev-vdW-DF2": 4.76}, {"member": "Ru", "note": "The charge in mid-gap is 0 in r²SCAN+rVV10, +1 in HSE06, 0 in rev-vdW-DF2. HSE06's value rests on elemental Ru, and a hybrid is poorly suited to a metal with partly filled d bands.", "r²SCAN+rVV10": 4.9, "HSE06": 4.49, "rev-vdW-DF2": 5.06}, {"member": "Pd", "note": "HSE06's value rests on elemental Pd, and a hybrid is poorly suited to a metal with partly filled d bands.", "r²SCAN+rVV10": 3.09, "HSE06": 2.9, "rev-vdW-DF2": 2.95}, {"member": "Ag", "r²SCAN+rVV10": 3.85, "HSE06": 4.06, "rev-vdW-DF2": 3.84}, {"member": "Ta", "note": "The charge in mid-gap is +1 in r²SCAN+rVV10, +1 in HSE06, 0 in rev-vdW-DF2. HSE06's value rests on elemental Ta, and a hybrid is poorly suited to a metal with partly filled d bands.", "r²SCAN+rVV10": 5.66, "HSE06": 5.76, "rev-vdW-DF2": 5.66}, {"member": "W", "note": "The charge in mid-gap is 0 in r²SCAN+rVV10, +1 in HSE06, 0 in rev-vdW-DF2. HSE06's value rests on elemental W, and a hybrid is poorly suited to a metal with partly filled d bands.", "r²SCAN+rVV10": 6.5, "HSE06": 6.47, "rev-vdW-DF2": 6.18}, {"member": "Pt", "note": "HSE06's value rests on elemental Pt, and a hybrid is poorly suited to a metal with partly filled d bands.", "r²SCAN+rVV10": 4.06, "HSE06": 3.97, "rev-vdW-DF2": 3.91}, {"member": "Au", "r²SCAN+rVV10": 4.7, "HSE06": 4.91, "rev-vdW-DF2": 4.62}], "agreement": {"margin": 0.1, "all methods": {"on_each_member's_sign": {"agree": 29, "disagree": 0, "too_close_to_tell": 1}, "on_each_pair's_order": {"agree": 384, "disagree": 28, "too_close_to_tell": 23}}, "HSE06 against r²SCAN+rVV10": {"on_each_member's_sign": {"agree": 29, "disagree": 0, "too_close_to_tell": 1}, "on_each_pair's_order": {"agree": 399, "disagree": 13, "too_close_to_tell": 23}, "mean_difference": 0.0813, "mean_absolute_difference_as_percent_of_the_mean_size": 8.2, "mean_absolute_difference_in_changes_between_members_as_percent_of_their_mean_size": 18.4}, "rev-vdW-DF2 against r²SCAN+rVV10": {"on_each_member's_sign": {"agree": 29, "disagree": 0, "too_close_to_tell": 1}, "on_each_pair's_order": {"agree": 408, "disagree": 12, "too_close_to_tell": 15}, "mean_difference": -0.0653, "mean_absolute_difference_as_percent_of_the_mean_size": 6.3, "mean_absolute_difference_in_changes_between_members_as_percent_of_their_mean_size": 14.7}}}, {"quantity": "its charge with the Fermi level in mid-gap", "methods_and_checks": ["Each member is one guest atom in a supercell at one k-point, corrected for the cell's size, and usually by a larger cell in r²SCAN, which in narrow gaps has four. With VASP its structures were searched for in PBEsol and relaxed in r²SCAN, with rVV10 where that is named. The hybrids HSE06 and DD-RSH-CAM, in our DFT code, start mainly from those and from each other's, and r²SCAN's levels are set against HSE06's band edges, so the three aren't independent. Spin–orbit coupling is left out. Where an element has several sites, members may be on different ones. A value that isn't settled is left out, and the members' own records have further doubts. On 104 measured levels r²SCAN was 14% of the gap off on average, which passed our mark. It missed on 3d metals on a site and in Ge. On 105 measured levels HSE06 was 13% of the gap off on average, which passed our mark. It missed on 3d metals on a site, on interstitials and in Ge. On 98 measured levels DD-RSH-CAM was 16% of the gap off on average, which passed our mark. It missed on 3d metals on a site, on interstitials, in Ge, on single acceptors, on interstitial hydrogen and on 3d metals. The tests of the method as it's run here weren't blind: the calculation, and our rules for which values count, were refined after results on those cases had been seen, though nothing was fitted to them. In earlier blind tests against measurement, all three passed our mark on hydrogen and missed it on single donors, and r²SCAN passed it on 3d metals and missed it on single acceptors. In the tallies, a charge of 0 or two equal charges count as too close to tell."], "members": [{"member": "H", "r²SCAN+rVV10": 1.0, "HSE06": 1.0, "DD-RSH-CAM": 1.0}, {"member": "Li", "r²SCAN+rVV10": 1.0, "HSE06": 1.0, "DD-RSH-CAM": 1.0}, {"member": "C", "r²SCAN+rVV10": -1.0, "HSE06": -1.0, "DD-RSH-CAM": -1.0}, {"member": "O", "r²SCAN+rVV10": -1.0, "HSE06": -2.0, "DD-RSH-CAM": -1.0}, {"member": "F", "r²SCAN+rVV10": -1.0, "HSE06": -1.0, "DD-RSH-CAM": -1.0}, {"member": "Na", "r²SCAN+rVV10": 1.0, "HSE06": 1.0, "DD-RSH-CAM": 1.0}, {"member": "Mg", "r²SCAN+rVV10": 2.0, "HSE06": 2.0, "DD-RSH-CAM": 2.0}, {"member": "Al", "r²SCAN+rVV10": 1.0, "HSE06": 1.0, "DD-RSH-CAM": 1.0}, {"member": "Si", "r²SCAN+rVV10": 0.0, "HSE06": 0.0, "DD-RSH-CAM": 0.0}, {"member": "P", "r²SCAN+rVV10": 0.0, "HSE06": 0.0, "DD-RSH-CAM": 0.0}, {"member": "Cl", "r²SCAN+rVV10": -1.0, "HSE06": -1.0, "DD-RSH-CAM": -1.0}, {"member": "Ar", "r²SCAN+rVV10": 0.0, "HSE06": 0.0, "DD-RSH-CAM": 0.0}, {"member": "K", "r²SCAN+rVV10": 1.0, "HSE06": 1.0, "DD-RSH-CAM": 1.0}, {"member": "Ti", "r²SCAN+rVV10": 1.0, "HSE06": 1.0, "DD-RSH-CAM": 1.0}, {"member": "Cr", "r²SCAN+rVV10": 1.0, "HSE06": 1.0, "DD-RSH-CAM": 1.0}, {"member": "Mn", "r²SCAN+rVV10": 1.0, "HSE06": 1.0, "DD-RSH-CAM": 2.0}, {"member": "Fe", "r²SCAN+rVV10": 1.0, "HSE06": 1.0, "DD-RSH-CAM": 1.0}, {"member": "Co", "r²SCAN+rVV10": 1.0, "HSE06": 1.0, "DD-RSH-CAM": 1.0}, {"member": "Ni", "r²SCAN+rVV10": 0.0, "HSE06": 1.0, "DD-RSH-CAM": 1.0}, {"member": "Cu", "r²SCAN+rVV10": 1.0, "HSE06": 1.0, "DD-RSH-CAM": 1.0}, {"member": "Zn", "r²SCAN+rVV10": 0.0, "HSE06": 1.0, "DD-RSH-CAM": 1.0}, {"member": "As", "r²SCAN+rVV10": 0.0, "HSE06": 0.0, "DD-RSH-CAM": 0.0}, {"member": "Mo", "r²SCAN+rVV10": 0.0, "HSE06": 0.0, "DD-RSH-CAM": 1.0}, {"member": "Ru", "r²SCAN+rVV10": 0.0, "HSE06": 1.0, "DD-RSH-CAM": 1.0}, {"member": "Pd", "r²SCAN+rVV10": 0.0, "HSE06": 0.0, "DD-RSH-CAM": 0.0}, {"member": "Ag", "r²SCAN+rVV10": 1.0, "HSE06": 1.0, "DD-RSH-CAM": 1.0}, {"member": "Ta", "r²SCAN+rVV10": 1.0, "HSE06": 1.0, "DD-RSH-CAM": 1.0}, {"member": "W", "r²SCAN+rVV10": 0.0, "HSE06": 1.0, "DD-RSH-CAM": 1.0}, {"member": "Pt", "r²SCAN+rVV10": 0.0, "HSE06": 0.0, "DD-RSH-CAM": 0.0}, {"member": "Au", "r²SCAN+rVV10": 1.0, "HSE06": 1.0, "DD-RSH-CAM": 1.0}], "agreement": {"all methods": {"on_each_member's_sign": {"agree": 19, "disagree": 0, "too_close_to_tell": 11}, "on_each_pair's_order": {"agree": 213, "disagree": 0, "too_close_to_tell": 222}}, "HSE06 against r²SCAN+rVV10": {"on_each_member's_sign": {"agree": 19, "disagree": 0, "too_close_to_tell": 11}, "on_each_pair's_order": {"agree": 227, "disagree": 0, "too_close_to_tell": 208}, "mean_difference": 0.1, "mean_absolute_difference_as_percent_of_the_mean_size": 25.0, "mean_absolute_difference_in_changes_between_members_as_percent_of_their_mean_size": 37.2}, "DD-RSH-CAM against r²SCAN+rVV10": {"on_each_member's_sign": {"agree": 19, "disagree": 0, "too_close_to_tell": 11}, "on_each_pair's_order": {"agree": 217, "disagree": 0, "too_close_to_tell": 218}, "mean_difference": 0.2, "mean_absolute_difference_as_percent_of_the_mean_size": 30.0, "mean_absolute_difference_in_changes_between_members_as_percent_of_their_mean_size": 40.2}}}, {"quantity": "the distance from the guest to its nearest atom at that charge, in Å", "methods_and_checks": ["It is VASP's, in the first supercell, after a search in PBEsol, and wasn't checked against measurement. Each functional relaxes from the last one's structure, and stops once it's predicted to gain under 8 meV more (16 in r²SCAN, after its first step), so distances may be a few hundredths of an Å off its own minimum, or still the last one's."], "members": [{"member": "H", "r²SCAN+rVV10": 1.06}, {"member": "Li", "r²SCAN+rVV10": 2.23}, {"member": "C", "r²SCAN+rVV10": 1.51}, {"member": "O", "r²SCAN+rVV10": 1.51}, {"member": "F", "r²SCAN+rVV10": 1.46}, {"member": "Na", "r²SCAN+rVV10": 2.41}, {"member": "Mg", "r²SCAN+rVV10": 2.25}, {"member": "Al", "r²SCAN+rVV10": 2.56}, {"member": "Si", "r²SCAN+rVV10": 1.98}, {"member": "P", "r²SCAN+rVV10": 1.9}, {"member": "Cl", "r²SCAN+rVV10": 1.9}, {"member": "Ar", "r²SCAN+rVV10": 2.59}, {"member": "K", "r²SCAN+rVV10": 2.6}, {"member": "Ti", "r²SCAN+rVV10": 2.33}, {"member": "Cr", "r²SCAN+rVV10": 2.18}, {"member": "Mn", "r²SCAN+rVV10": 2.31}, {"member": "Fe", "r²SCAN+rVV10": 2.28}, {"member": "Co", "r²SCAN+rVV10": 2.24}, {"member": "Ni", "r²SCAN+rVV10": 1.95}, {"member": "Cu", "r²SCAN+rVV10": 1.95}, {"member": "Zn", "r²SCAN+rVV10": 2.5}, {"member": "As", "r²SCAN+rVV10": 2.05}, {"member": "Mo", "r²SCAN+rVV10": 2.32}, {"member": "Ru", "r²SCAN+rVV10": 2.36}, {"member": "Pd", "r²SCAN+rVV10": 2.16}, {"member": "Ag", "r²SCAN+rVV10": 2.19}, {"member": "Ta", "r²SCAN+rVV10": 2.33}, {"member": "W", "r²SCAN+rVV10": 2.31}, {"member": "Pt", "r²SCAN+rVV10": 2.11}, {"member": "Au", "r²SCAN+rVV10": 2.13}]}]}